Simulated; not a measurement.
{"formula": "NpNi2Ge2", "space_group": "I4/mmm", "property": "a calculation that gave no result", "of": {"calculation": "a Mössbauer calculation", "settings": {"element": "Np"}}, "method": {"name": "a Mössbauer calculation, for the crystal as relaxed in r²SCAN", "program": "dft"}, "notes": ["The remaining notes are on the crystal's structure and ground state.", "One compound that might be among its lowest competing phases, NpNi₅Ge₃ (structure by analogy, space group Pnma, with 36 atoms in its primitive cell), went uncalculated, so the energy above the hull may be too low.", "A partly filled 5f shell has several states in r²SCAN, and a calculation can end in one that is up to 0.1 eV per atom above the lowest, with another gap and another ranking of the magnetic orders. In our tests, r²SCAN's volumes for metals with moments on uranium, plutonium or americium ran from 6% too small to 15% too large.", "The ground state's moments on neptunium are the spins alone, without the orbital moments that spin–orbit coupling brings. The real moments on neptunium, and their order, may be quite different, and in many such metals they vanish.", "DFT can miss strong correlation in the 5f bands of neptunium, so the real states at the Fermi level may be quite different.", "r²SCAN can give a metal moments that are too large, or that the real one lacks, and can choose the wrong order."], "caution": "The crystal's structure or ground state is in some doubt; see the notes after the results.", "structure": {"cell": {"a": 4.042, "c": 9.882}, "sites": [["Np", "2a", 0, 0, 0], ["Ni", "4d", 0, 0.5, 0.25], ["Ge", "4e", 0, 0, 0.3711]], "relaxed_in": "r²SCAN", "starting_structure": "a calculated one from the Materials Project"}, "ground_state": {"method": "r²SCAN", "program": "dft", "energy_above_hull_meV_per_atom": 0, "magnetic_order": "antiferromagnetic", "kind_of_order_is_decided_in_this_method": false}, "notes_on_the_results": {"notes": ["It was stopped before it finished.", "The remaining notes are on the crystal's structure and ground state.", "Relaxing the crystal in its magnetic order failed or led to another order, so its structure is not its own minimum.", "Its orders lie further apart than couplings of spins could put them, mostly by their fillings of the 5f orbitals, so the order is in doubt."]}, "run_times": {"this_calculation": ["r²SCAN single point with electric field gradients, with its SCF unconverged, 2 runs (10 atoms, 2,800 k-points, spin-polarised, 800 eV cutoff): 16 to 38 min each on 32 vCPUs (AMD EPYC).", "r²SCAN single point with electric field gradients, with its SCF unconverged, 2 runs (10 atoms, 1,152 k-points, spin-polarised, 800 eV cutoff): 11 to 29 min each on 16 vCPUs (AMD EPYC).", "r²SCAN single point with electric field gradients (10 atoms, 1,152 k-points, spin-polarised, 800 eV cutoff): 45 min on 32 vCPUs (Intel Xeon).", "r²SCAN single point with electric field gradients, out of memory (10 atoms, 2,800 k-points, spin-polarised, 800 eV cutoff): 4 s on 32 vCPUs (AMD EPYC).", "Together these used 64 vCPU-hours."]}}